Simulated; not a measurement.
{"formula": "SrGa2Ge2", "space_group": "P-3m1", "property": "plasma frequency and Fermi velocity", "method": {"name": "r²SCAN", "program": "The DFT code and BoltzTraP2 26.3.1", "known_error": "In our tests on 28 metals, its plasma frequencies missed the measured ones by 13% in the median and were mostly too high, most of all in the magnets Fe and FeSn, at 1.7 and 2.6 times the measured."}, "notes": ["BoltzTraP2 interpolated the bands from 4324 irreducible k-points. The sums over the Fermi surface are at 300 K, without spin–orbit coupling. The plasma frequency is Drude's, unscreened. All electrons are taken to have one mean free path λ, which isn't calculated. Correlations that make electrons heavier are left out."], "values": {"plasma_frequency_eV": 2.4, "rms_fermi_velocity_1e5_m_per_s": 5.98, "resistivity_times_mean_free_path_1e-16_ohm_m2": 54.7, "lowest_plasma_frequency_eV": 1.87, "highest_plasma_frequency_eV": 2.63, "resistivity_times_mean_free_path_along_best_axis_1e-16_ohm_m2": 47.4, "resistivity_times_mean_free_path_along_worst_axis_1e-16_ohm_m2": 78.9}, "structure": {"cell": {"a": 4.241, "c": 7.452}, "sites": [["Sr", "1a", 0, 0, 0], ["Ga", "2d", "1/3", "2/3", 0.3652], ["Ge", "2d", "1/3", "2/3", 0.7261]], "relaxed_in": "r²SCAN", "starting_structure": "a calculated one from the Alexandria database"}, "ground_state": {"method": "r²SCAN", "program": "dft", "energy_above_hull_meV_per_atom": 36, "magnetic_order": "none"}, "notes_on_the_results": {"notes": ["The plasma frequency is 2.63 eV in the ab plane and 1.87 along c, with a root mean square of 2.40. On their own k-mesh, these sums have 0.14 states per eV and atom at the Fermi level.", "The resistivity times λ is 47.4 × 10⁻¹⁶ Ω m² in the ab plane and 78.9 along c, with a harmonic mean of 54.7."]}, "run_times": {"this_property": ["r²SCAN single point with band energies, 6 runs (5 atoms, 450 k-points): from 13 s (bands at 94 k-points) to 56 s (bands at 320 k-points) on 4 vCPUs (Intel Xeon), summing to 3.8 min.", "r²SCAN single point with band energies, 4 runs (5 atoms, 450 k-points): from 13 s (bands at 604 k-points) to 26 s (bands at 1,600 k-points) on 16 vCPUs (Intel Xeon), summing to 87 s.", "BoltzTraP2, band interpolation and Boltzmann transport, 4 runs (5 atoms): from 5 s (3 bands, 94 irreducible k-points) to 19 s (4 bands, 1,600 irreducible k-points) on 4 vCPUs (AMD EPYC), summing to 37 s.", "BoltzTraP2, band interpolation and Boltzmann transport (5 atoms, 4 bands, 4,324 irreducible k-points): 77 s on 32 vCPUs (AMD EPYC).", "Together these used 82 vCPU-minutes."]}}